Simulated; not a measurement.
{"film": "NiSi", "face": "NiSi(111)", "precursor": "Ni(acac)2", "co_reactants": ["SiH3N(CH3)2"], "abbreviations": {"Hacac": "acetylacetone (enol), C5H8O2", "acac": "acetylacetonate, C5H7O2"}, "about": "A calculated cycle of thermal atomic layer deposition (ALD), in growth on one face of the film itself, so it says nothing of nucleation on another material. Its values are calculated, and use a measurement only where they say so. The precursor and the process may never have been tried, and volatility wasn't calculated. * marks an adsorbed species, (g) a gas and (s) a solid. Formulas show which atoms are joined, and no multiple bonds.", "caveat": "In rev-vdW-DF2's tests of this slab with Cl, CO and an adatom, a finer k-mesh than the energies' moved an energy of adsorption by up to 0.01 eV (0.8%), a wider cell (where the site was the same) by 0.009 eV (0.7%), and more held layers by 0.03 eV (2.3%), where the percentages are of those energies' mean size.", "series": ["Thermal ALD on NiSi(111) with SiH3N(CH3)2, in which the metal's precursor changes", "Thermal ALD on NiSi(111) from Ni(acac)2, in which the co-reactant changes", "Thermal ALD from Ni(acac)2 and SiH3N(CH3)2, in which the film or its face changes"], "conditions": "Ni(acac)2 at 10 Pa for 2 s, then SiH3N(CH3)2 at 100 Pa for 10 s, each followed by 5 s in vacuum.", "method": {"slab": "The slab was cut from the crystal at rev-vdW-DF2's lattice (a = 5.156, b = 3.364, c = 5.600 Å), and is 8.2 Å thick, with its lowest 57% of atoms held and Ni and Si outermost. In rev-vdW-DF2 it had the lowest surface energy, by only 1 to 3%, of 39 endings of 9 low-index faces that aren't polar, each in its smallest cell, at chemical potentials midway between those of the film's equilibria with its two neighbouring solids.", "dft": "Plane-wave PAW DFT in our DFT code. Each adsorbed fragment and each step was calculated alone on a slab about 11 to 14 Å wide. Learned potentials proposed poses and paths, and rev-vdW-DF2 gave the structures and the adsorbates' harmonic vibrations. r²SCAN+rVV10, optB88-vdW and RPBE are single points on those. optB88-vdW is close kin to rev-vdW-DF2, so their agreement shows little. RPBE has no dispersion, and can leave a molecule unbound on those structures, which acts as a false barrier to its landing, so its kinetics means little for bulky precursors.", "network": "The steps were listed by rule: the loss of each ligand, the scissions of small fragments, chosen transfers of H and of ligands, and the ways to volatile products. A step outside that list may be faster. A metal complex or silane that any of our cycles doses is taken only in the pose in which it lands, even where a step makes it on the face. Some have a form that is lower by 0.2 to about 2 eV, so such a step can be far too slow. A larger ligand breaks down only by the one or two routes that a rough search with the learned potential PET-MAD found easiest, and takes H in one order. That choice matters: for one Ru precursor, adding other cycles' carbon fragments cut the growth 7 to 600 times, and the precursor's own deposition thousands of times.", "rates": "Harmonic transition-state theory, on the adsorbates' own modes less a saddle's lowest, with those under 50 cm⁻¹ raised to that, and ideal gases with their full entropy. There's no tunnelling, and equivalent paths count once. Diffusion and a molecule's landing in its adsorbed state are assumed to have no barrier. An atom joins or leaves a solid, with no barrier, as a bare adatom. On a flat face a lone one usually lies well above the solid, so the last ligand may leave more easily at a real step or island. A metal atom can also do so with one of the face's O, as at a kink, and in a further run with one halogen. Either can give etching, which may or may not be real. Where DFT's layers of a compound film's own elements, or of Al or Zn, gather into islands, atoms also pass straight between those and the solids, which can speed etching as well as growth, though a step's values are a lone adatom's. Other atoms first have to leave theirs.", "simulation": "Our own mean-field rate equations, with 15 sites a nm² and nothing fitted to measurements, ran from the clean face for up to 100 cycles. Residues can go on building up for thousands, so even a growth that isn't marked as still changing may later fall, or stop. By-products never return, one with a metal, Si or B but no C or H leaves no faster than its vapour pressure in that functional allows (where it isn't also a reactant, and the calculated solids and 100 Pa of O2 can make it up; RPBE's is often many powers of ten above the others', and can give false etching), and the face keeps its structure. In a cycle, residues stay on top and block the face, and a solid that their chemical potentials favour is only noted. The precursor was also run by itself, on the steps that all its cycles on this face share, and once more with its metal's carbides, nitrides, oxides and phosphides free to grow and one atomic layer of the film within reach. Any carbon of its own can also become graphite, with no barrier, in a third such run, and in no other. In those three its own O, and its N except on a nitride, are crowded as its other fragments are. No other solid has a surface of its own, so the model can miss the growth of an oxide that ends a real window. The cycles ended sooner only where they repeated exactly, or were very slow to integrate. Any others are marked as still changing if their deposit varied by over 5% plus 0.005 atoms a nm² in the last 30, unless they swing. A swing's mean can depend on the time steps. The metal and each calculated compound of the film's two elements can grow, with no barrier to nucleation or to mixing, though a bare metal atom reaches a compound only through its pure solid, and one atomic layer of the earlier film can react in each cycle, or in the whole of a reactant's run by itself. Many windows rest on that depth. Si or B that nothing takes up stays adsorbed, so its dose limits itself by assumption. Bare foreign adatoms that are under 1e-20 a site name no solid, unless the face also holds islands of them, or bare carbon chains.", "crowding": "A fragment's binding weakens as in DFT's layers of it, or of one with the same two or more atoms other than H, and steeply beyond the densest, which a small cell can make too sharp for a large ligand. Any other, and NH3, is raised by the layer's spreading pressure times its van der Waals footprint, and if it's volatile by at most its binding. Any attraction in DFT's layers is left out, unless single atoms gather into islands. A gas with a calculated vapour pressure counts as volatile above 1e-4 Pa, a sharp switch that can itself start or stop the growth. Only this cycle's own layers lend their curves, so another cycle on this face may crowd the same fragment differently. A molecule that may lie on top of the layer takes almost no room, so one that evaporates slowly can pile up past a layer. A metal complex's saddle is raised as its reactants are, and any other by the mean of its two sides. There are no hydrogen bonds between unlike species, so NH3 and H2O are hindered too much. In 5678 of our rev-vdW-DF2 calculations of a fragment or a saddle in a layer of another, made after this rule was chosen, the mean rise was 0.52 eV, and 0.80 eV by this rule, whose mean error was 0.50 eV (77% of the rises' mean size). 40% of those layers were of O, CO, Cl or F, and 75% on pure metals. A full layer can jam, since a step's products need their whole size in it, which can give a false lack of growth. Growth can be very sensitive to those sizes: making one residue 7% smaller cut one cycle's a hundredfold, and giving fragments that differ only in H their own sizes, in place of one, moved some onsets by over 200 K, in several functionals alike. The model also assumes that H crowds only H, that bare metal atoms crowd only each other, that a co-reactant's own O, N, halogen, Si, B, Al or Zn species crowd only each other (but for O beside a halide or oxide precursor), and that all the rest crowd each other. In DFT's layers those groups do crowd each other. The assumption stands in for a real layer's defects and for reactions on top of it, so the groups' amounts can add up to more than a real face holds. One further run has a single group. Where a layer was calculated in two cells, and its lone fragment binds more strongly in the wider one than in the narrower, that gain is left out, as is any smaller repulsion."}, "checks_against_measurements": ["This model missed our pass mark against published processes (70% of each outcome right, and temperatures within 50 K, better than guessing their median and 75% in order). So did an earlier version, whose cases guided its changes. It ran at its own doses, on flat faces, and is fitted to no case, but wasn't built blind to any. Growth counted, self-limited or not, at any temperature that the paper tried, unless one foreign solid stayed favoured. The figures are rev-vdW-DF2's. Its new cases are too few for a pass. Of 6 processes that grew the metal, it grew it in 3, but all of those are just old cases with one more dose. In 6 that grew an oxide or a nitride, it grew no metal, but nothing else either. For 7 precursors, its temperatures of decomposition were a mean 219 K from the published ones (42% of the absolute temperature; +162 K with its sign), or 120 K (23%; +40 K) if their carbon can become graphite, against 85 K for guessing their median. Many of the published ones are only upper bounds, and one is disputed. On the old cases, which are no test of the changes, it grew the metal in 19 of the 24 that did (RPBE in 4, and rev-vdW-DF2 in 2 if every adsorbate crowds every other), and wrongly in 3 of the 11 that didn't. It was off by 78 K (16%; +58 K) in 18 lowest reported temperatures of growth, against 47 K for guessing, and by 267 K (50%; +255 K) in 8 of decomposition, or 126 K (24%; +37 K) with graphite, against 86 K. Temperatures outside 50 to 650 °C count as those ends, and without graphite 9 of the 15 precursors didn't decompose below 650 °C. Most of the processes that grew the metal burn the ligands of Ru, Rh or Ir, and none confirms the model's growth from a chloride, or of a silicide or an aluminide.", "Against the tabulated enthalpies of 26 whole reactions of 12 precursors (halides, carbonyls and RuO₄), for each molecule of precursor, the mean absolute error was 1.57 eV (47% of the mean size) in rev-vdW-DF2, 1.59 (47%) in r²SCAN+rVV10, 1.94 (57%) in optB88-vdW and 1.76 (52%) in RPBE. Every one was too far uphill in every method, so the methods' spread doesn't show this error. VASP repeated three of them in all but RPBE, and was a further 0.05 to 0.36 eV uphill (2% to 13% of the error). In rev-vdW-DF2, 93 differences between them of over 0.3 eV (5.1 on average) were 15% off, and 95% had the right sign. So rev-vdW-DF2 missed our pass mark (0.5 eV and 15%). For 3 that burn two precursors' ligands, the mean absolute error was 5.53 eV (8.9% of the mean size) in rev-vdW-DF2, 4.46 (7.1%) in r²SCAN+rVV10, 5.67 (9.1%) in optB88-vdW and 4.88 (7.8%) in RPBE. So rev-vdW-DF2 missed our pass mark (the same).", "Against 15 barriers of small molecules on Ru, Rh, Ir and NiAl, derived from measurements (three are those of functionals that match molecular beams, one of them RPBE), the mean absolute error was 0.41 eV (46% of the mean size) in rev-vdW-DF2, 0.50 (55%) in r²SCAN+rVV10, 0.35 (39%) in optB88-vdW and 0.16 (18%) in RPBE. On average rev-vdW-DF2 put the 7 from the gas 0.56 eV (77%) too low, the 5 splittings on the surface 0.29 eV (31%) too low and the 3 recombinations 0.28 eV (22%) too high. In rev-vdW-DF2, 29 differences between them of over 0.2 eV (0.87 on average) were 58% off, and 86% had the right sign. So rev-vdW-DF2 missed our pass mark (0.2 eV and 25%, with differences under 50% off and 85% right in sign). RPBE met it. Trends between faces are barely tested. No measured case had a halogen, a precursor or a large ligand, or was on Mo or a silicide.", "Against 9 binding energies of H, O and small molecules on Ru, Rh and Ir, derived from measurements, the mean absolute error was 0.33 eV (29% of the mean size) in rev-vdW-DF2, 0.49 (43%) in r²SCAN+rVV10, 0.33 (29%) in optB88-vdW and 0.29 (25%) in RPBE. In rev-vdW-DF2, all of them were too strong. RPBE's error is mostly that of NH₃ and two alkanes, which it binds too weakly or not at all. In rev-vdW-DF2, 7 differences between them of over 0.2 eV (0.61 on average) were 25% off, and 100% had the right sign. So rev-vdW-DF2 missed our pass mark (0.2 eV and 25%, with differences under 50% off and 85% right in sign). Trends between faces are barely tested. No measured case had a halogen, a precursor or a large ligand, or was on Mo or a compound."], "this_network": {"fragments": 102, "steps": {"with a saddle": 152, "with no saddle on their lowest proposed path": 2, "with an estimated top": 1}, "layers": 21}, "how_steps_are_given": "Each functional's list is the reaction energy and the barrier (electronic, in eV), and log10 of the rate constant per second at 200, 300 and 400 °C. All are for the bare face, and count from reactants that lie apart, so crowding changes them. A rate is the constant times each reactant's coverage, and a landing's is for one site at its dose's pressure. The bonds and the prefactor are rev-vdW-DF2's, and the prefactor goes with the electronic barrier at 300 °C. The lists of fastest steps rank only scissions, chosen transfers and desorption, and not additions or most other reverse steps, which may be faster.", "cycle": {"simulation": "rev-vdW-DF2's at 575 °C", "outcome": "self-limited growth, off the film's composition, with solid C favoured", "its last cycle's balance for each Ni atom, to two figures, without traces but with side reactions, which an endless supply of gas can make huge": "Ni(acac)2(g) + 2 SiH3N(CH3)2(g) → NiSi2(s) + 1.1 CH3NCH2(g) + 0.66 CH3CCH(g) + 2.4 C2H2(g) + 0.93 HCN(g) + 4 CO(g) + 9.1 H2(g)", "route": "One closed route along that cycle's net flows, for one unit of NiSi2. Others run beside it, so its net reaction needn't be the balance.", "net": {"reaction": "Ni(acac)2(g) + 2 SiH3N(CH3)2(g) → NiSi2(s) + 2 CH3NCH2(g) + 3 C2H2(g) + 4 CO(g) + 8 H2(g)", "electronic energy, and free energy at 200, 300 and 400 °C with each gas at 1 bar, in eV": {"rev-vdW-DF2": [14.9, 3.7, 1.75, -0.2], "r²SCAN+rVV10": [16.44, 5.23, 3.29, 1.33], "optB88-vdW": [14.86, 3.65, 1.71, -0.25], "RPBE": [13.05, 1.84, -0.1, -2.06]}, "agreement": "The functionals disagree on the sign at 300 °C, where they differ by up to 3.39 eV, or 198% of its mean size.", "by_other_methods": {"about": "Enthalpy at 298 K, partly from measurement. The gases and the solid's free atoms are in each method, in Gaussians, with rev-vdW-DF2's vibrations. The atoms condense by their elements' measured enthalpies of sublimation (CRC Handbook, 2000), and a compound forms from its elements in rev-vdW-DF2. It has no spin–orbit coupling, whose lowering of a heavy atom would put deposition further downhill. No rate or simulation uses it. Against the tabulated enthalpies of 12 reductions of gaseous halides and oxides by H₂, the mean absolute error was 0.46 eV (20% of the mean size) in ωB97M-V, 0.55 (23%) in ωB97M(2) and 0.35 (15%) in CCSD(T). So ωB97M-V missed our pass mark (0.5 eV and 15%). On the 26 reactions by which the slabs' methods were checked, the mean absolute error was 0.72 eV (21% of the mean size) in ωB97M-V, 0.85 (25%) in ωB97M(2) and 0.32 (9.4%) in CCSD(T). On the 3 that burn ligands, the mean absolute error was 1.68 eV (2.7% of the mean size) in ωB97M-V, 1.68 (2.7%) in ωB97M(2) and 0.32 (2.1%) in CCSD(T) (on the 1 that gave a value). No scored case had Rh or Ir. The double hybrid ωB97M(2) can break down on Ni and Co complexes: it gives 4.0 eV for Ni(CO)4 → Ni + 4 CO, over twice CCSD(T)'s 1.9. No scored case had Co.", "enthalpy_at_25_°C_eV": {"CCSD(T)": 11.35, "ωB97M-V": 12.0, "ωB97M(2)": 12.33}}}, "doses": [{"dose": "Ni(acac)2", "sum": "Ni(acac)2(g) + C2* + 2 Si* → NiSi2(s) + 1/2 CH2CCC* + 3 C2H2(g) + 4 CO(g) + 7/2 H2(g)", "steps": [{"step": "Ni(acac)2(g) → Ni(acac)2*", "rev-vdW-DF2": [-2.47, 0.0, 3.7, 3.7, 3.6], "r²SCAN+rVV10": [-2.86, 0.0, 3.7, 3.7, 3.6], "optB88-vdW": [-2.65, 0.0, 3.7, 3.7, 3.6], "RPBE": [-0.01, 0.0, -3.5, -3.4, -3.3]}, {"step": "Ni(acac)2* → Ni(acac)* + acac*", "note": "Its top is the highest of several saddles.", "rev-vdW-DF2": [-2.69, 0.05, 11.9, 12.0, 12.0], "r²SCAN+rVV10": [-2.8, 0.0, 13.0, 13.1, 13.1], "optB88-vdW": [-2.44, 0.07, 11.7, 11.8, 11.9], "RPBE": [-2.45, 0.22, 10.1, 10.5, 10.8], "bonds_at_the_saddle": "Ni–O 1.95 Å", "log10_prefactor": 12.4}, {"step": "Ni(acac)* → Ni* + acac*", "note": "Its lowest proposed path had no saddle. Any further barrier is the height of a pose on that path over the lowest one.", "rev-vdW-DF2": [-0.37, 0.15, 11.6, 11.9, 12.2], "r²SCAN+rVV10": [-0.41, 0.16, 11.5, 11.9, 12.2], "optB88-vdW": [-0.39, 0.12, 11.9, 12.2, 12.5], "RPBE": [-0.25, 0.08, 12.4, 12.6, 12.8], "log10_prefactor": 13.3}, {"step": "acac* → CH3C(O)CHC(CH2)O* + H*", "times": "1/2", "rev-vdW-DF2": [-0.23, 0.78, 5.7, 6.9, 7.7], "r²SCAN+rVV10": [-0.35, 0.81, 5.3, 6.6, 7.4], "optB88-vdW": [-0.24, 0.78, 5.7, 6.9, 7.7], "RPBE": [-0.14, 0.84, 5.0, 6.3, 7.2], "bonds_at_the_saddle": "C–H 1.50 Å", "log10_prefactor": 13.7}, {"step": "CH3C(O)CHC(CH2)O* → CH3CCHC(CH2)O* + O*", "times": "1/2", "rev-vdW-DF2": [-0.69, 0.74, 5.6, 7.0, 7.9], "r²SCAN+rVV10": [-0.77, 0.78, 5.2, 6.6, 7.6], "optB88-vdW": [-0.7, 0.73, 5.7, 7.0, 8.0], "RPBE": [-0.58, 0.93, 3.7, 5.4, 6.6], "bonds_at_the_saddle": "C–O 1.95 Å", "log10_prefactor": 13.5}, {"step": "acac* → CH3C(CH)O* + CH3CO*", "times": "3/2", "rev-vdW-DF2": [-0.45, 0.75, 5.6, 6.9, 7.9], "r²SCAN+rVV10": [-0.6, 0.79, 5.2, 6.6, 7.6], "optB88-vdW": [-0.43, 0.69, 6.3, 7.5, 8.4], "RPBE": [-0.65, 0.6, 7.2, 8.3, 9.0], "bonds_at_the_saddle": "C–C 2.30 Å", "log10_prefactor": 13.6}, {"step": "CH3CCHC(CH2)O* → CH3CCHCCH2* + O*", "times": "1/2", "rev-vdW-DF2": [-1.31, 1.13, 2.2, 4.2, 5.7], "r²SCAN+rVV10": [-1.45, 1.21, 1.4, 3.5, 5.1], "optB88-vdW": [-1.34, 1.05, 3.1, 5.0, 6.3], "RPBE": [-1.36, 0.94, 4.2, 5.9, 7.1], "bonds_at_the_saddle": "C–O 2.30 Å", "log10_prefactor": 14.2}, {"step": "CH3CCHCCH2* → CH3CCHCCH* + H*", "times": "1/2", "rev-vdW-DF2": [-0.22, 1.01, 4.3, 6.0, 7.1], "r²SCAN+rVV10": [-0.39, 1.03, 4.1, 5.8, 7.0], "optB88-vdW": [-0.22, 0.99, 4.5, 6.1, 7.3], "RPBE": [-0.09, 0.97, 4.8, 6.3, 7.4], "bonds_at_the_saddle": "C–H 1.56 Å", "log10_prefactor": 14.8}, {"step": "CH3CCHCCH* → CH3CCHC* + CH*", "times": "1/2", "rev-vdW-DF2": [0.33, 1.7, -4.2, -1.1, 1.1], "r²SCAN+rVV10": [0.28, 1.75, -4.7, -1.5, 0.7], "optB88-vdW": [0.3, 1.66, -3.8, -0.8, 1.3], "RPBE": [0.21, 1.58, -2.9, 0.0, 2.0], "bonds_at_the_saddle": "C–C 2.50 Å", "log10_prefactor": 13.8}, {"step": "CH3C(CH)O* → CH3CCH* + O*", "times": "3/2", "rev-vdW-DF2": [-0.78, 1.05, 1.4, 3.2, 4.6], "r²SCAN+rVV10": [-0.9, 1.19, -0.2, 2.0, 3.5], "optB88-vdW": [-0.8, 1.04, 1.4, 3.3, 4.6], "RPBE": [-0.68, 1.28, -1.1, 1.2, 2.8], "bonds_at_the_saddle": "C–O 1.81 Å", "log10_prefactor": 12.5}, {"step": "CH3CCHC* → CH2CCHC* + H*", "times": "1/2", "rev-vdW-DF2": [0.15, 1.29, -0.2, 1.9, 3.4], "r²SCAN+rVV10": [0.05, 1.27, -0.1, 2.0, 3.5], "optB88-vdW": [0.19, 1.42, -1.6, 0.8, 2.4], "RPBE": [0.41, 1.58, -3.3, -0.7, 1.2], "bonds_at_the_saddle": "C–H 1.55 Å", "log10_prefactor": 13.3}, {"step": "CH2CCHC* → CH2CCC* + H*", "times": "1/2", "rev-vdW-DF2": [-0.2, 1.5, -1.3, 1.3, 3.1], "r²SCAN+rVV10": [-0.38, 1.46, -0.8, 1.7, 3.4], "optB88-vdW": [-0.2, 1.57, -2.1, 0.7, 2.6], "RPBE": [-0.08, 1.64, -2.8, 0.0, 2.1], "bonds_at_the_saddle": "C–H 1.70 Å", "log10_prefactor": 14.5}, {"step": "CH3CCH* → CH2CCH* + H*", "times": "3/2", "rev-vdW-DF2": [0.01, 1.2, 1.1, 3.1, 4.5], "r²SCAN+rVV10": [-0.07, 1.2, 1.1, 3.1, 4.5], "optB88-vdW": [0.02, 1.3, 0.1, 2.2, 3.8], "RPBE": [0.16, 1.39, -0.9, 1.4, 3.1], "bonds_at_the_saddle": "C–H 1.62 Å", "log10_prefactor": 13.6}, {"step": "CH2CCH* → CHCCH* + H*", "times": "3/2", "rev-vdW-DF2": [-0.11, 1.24, 1.3, 3.3, 4.7], "r²SCAN+rVV10": [-0.23, 1.22, 1.5, 3.5, 4.9], "optB88-vdW": [-0.09, 1.28, 0.8, 2.9, 4.4], "RPBE": [0.05, 1.37, -0.1, 2.2, 3.8], "bonds_at_the_saddle": "C–H 1.67 Å", "log10_prefactor": 14.2}, {"step": "CH3CO* → CH3C* + O*", "times": "3/2", "rev-vdW-DF2": [-0.76, 0.59, 7.1, 8.1, 8.9], "r²SCAN+rVV10": [-0.85, 0.6, 6.9, 8.0, 8.7], "optB88-vdW": [-0.78, 0.57, 7.3, 8.3, 9.0], "RPBE": [-0.65, 0.79, 5.0, 6.4, 7.4], "bonds_at_the_saddle": "C–O 1.98 Å", "log10_prefactor": 13.3}, {"step": "CHCCH* → CHC* + CH*", "times": "3/2", "rev-vdW-DF2": [0.71, 1.85, -6.0, -2.7, -0.3], "r²SCAN+rVV10": [0.72, 1.88, -6.3, -2.9, -0.5], "optB88-vdW": [0.69, 1.88, -6.3, -2.9, -0.5], "RPBE": [0.68, 2.02, -7.8, -4.1, -1.5], "bonds_at_the_saddle": "C–C 2.10 Å", "log10_prefactor": 13.6}, {"step": "CH3C* → CH2C* + H*", "times": "3/2", "rev-vdW-DF2": [-0.26, 0.89, 4.4, 5.8, 6.8], "r²SCAN+rVV10": [-0.45, 0.83, 5.0, 6.3, 7.2], "optB88-vdW": [-0.26, 0.9, 4.2, 5.6, 6.7], "RPBE": [-0.15, 1.04, 2.7, 4.4, 5.6], "bonds_at_the_saddle": "C–H 1.59 Å", "log10_prefactor": 13.6}, {"step": "CH2C* → CHC* + H*", "times": "3/2", "rev-vdW-DF2": [0.51, 1.58, -1.6, 1.1, 3.0], "r²SCAN+rVV10": [0.53, 1.68, -2.6, 0.2, 2.2], "optB88-vdW": [0.51, 1.59, -1.7, 1.0, 2.9], "RPBE": [0.53, 1.65, -2.3, 0.5, 2.4], "bonds_at_the_saddle": "C–H 1.90 Å", "log10_prefactor": 15.0}, {"step": "C2* → 2 C*", "rev-vdW-DF2": [0.35, 1.96, -7.2, -3.6, -1.1], "r²SCAN+rVV10": [0.06, 2.13, -9.0, -5.1, -2.3], "optB88-vdW": [0.35, 1.92, -6.8, -3.3, -0.8], "RPBE": [0.31, 1.99, -7.5, -3.8, -1.3], "bonds_at_the_saddle": "C–C 2.45 Å", "log10_prefactor": 13.6}, {"step": "CH* → C* + H*", "times": "2", "rev-vdW-DF2": [0.42, 1.76, -4.0, -1.0, 1.2], "r²SCAN+rVV10": [0.24, 1.87, -5.2, -1.9, 0.4], "optB88-vdW": [0.39, 1.78, -4.2, -1.2, 1.0], "RPBE": [0.43, 1.78, -4.2, -1.2, 1.0], "bonds_at_the_saddle": "C–H 1.73 Å", "log10_prefactor": 14.5}, {"step": "CHC* + H* → C2H2*", "times": "3", "rev-vdW-DF2": [-0.7, 1.15, 1.6, 3.6, 5.1], "r²SCAN+rVV10": [-0.73, 1.25, 0.6, 2.8, 4.4], "optB88-vdW": [-0.7, 1.21, 1.0, 3.2, 4.7], "RPBE": [-0.82, 1.25, 0.6, 2.8, 4.3], "bonds_at_the_saddle": "C–H 1.88 Å", "log10_prefactor": 13.8}, {"step": "C2H2* → C2H2(g)", "times": "3", "rev-vdW-DF2": [2.81, 2.81, -11.8, -6.8, -3.2], "r²SCAN+rVV10": [3.17, 3.17, -15.7, -9.9, -5.9], "optB88-vdW": [2.72, 2.72, -10.8, -5.9, -2.5], "RPBE": [2.24, 2.24, -5.7, -1.7, 1.1], "log10_prefactor": 18.0}, {"step": "C* + O* → CO*", "times": "4", "rev-vdW-DF2": [1.06, 2.01, -8.1, -4.3, -1.7], "r²SCAN+rVV10": [1.48, 2.35, -11.7, -7.3, -4.3], "optB88-vdW": [1.08, 2.03, -8.2, -4.5, -1.8], "RPBE": [0.68, 2.07, -8.6, -4.8, -2.1], "bonds_at_the_saddle": "C–O 2.00 Å", "log10_prefactor": 13.4}, {"step": "CO* → CO(g)", "times": "4", "rev-vdW-DF2": [1.01, 1.01, 5.8, 7.6, 8.7], "r²SCAN+rVV10": [1.08, 1.08, 5.2, 7.0, 8.3], "optB88-vdW": [0.98, 0.98, 6.2, 7.8, 9.0], "RPBE": [0.68, 0.68, 9.4, 10.5, 11.2], "log10_prefactor": 16.5}, {"step": "2 H* → H2*", "times": "7/2", "rev-vdW-DF2": [1.15, 1.33, -0.4, 2.0, 3.7], "r²SCAN+rVV10": [1.43, 1.52, -2.3, 0.4, 2.3], "optB88-vdW": [1.15, 1.39, -1.0, 1.5, 3.2], "RPBE": [1.08, 1.35, -0.6, 1.8, 3.5], "bonds_at_the_saddle": "H–H 0.88 Å", "log10_prefactor": 13.7}, {"step": "H2* → H2(g)", "times": "7/2", "rev-vdW-DF2": [0.07, 0.07, 10.9, 10.9, 10.8], "r²SCAN+rVV10": [0.06, 0.06, 11.0, 11.0, 10.9], "optB88-vdW": [0.08, 0.08, 10.7, 10.7, 10.7], "RPBE": [-0.02, 0.0, 11.8, 11.6, 11.4], "log10_prefactor": 11.5}, {"step": "Ni* → Ni(s)", "reaction_energy_eV": {"rev-vdW-DF2": 0.51, "r²SCAN+rVV10": 0.51, "optB88-vdW": 0.49, "RPBE": 0.59}}, {"step": "1/2 Ni(s) + Si* → 1/2 NiSi2(s)", "times": "2", "reaction_energy_eV": {"rev-vdW-DF2": -0.02, "r²SCAN+rVV10": 0.07, "optB88-vdW": -0.04, "RPBE": 0.0}}]}, {"dose": "SiH3N(CH3)2", "sum": "2 SiH3N(CH3)2(g) + 1/2 CH2CCC* → 2 CH3NCH2(g) + 9/2 H2(g) + C2* + 2 Si*", "steps": [{"step": "SiH3N(CH3)2(g) → SiH3N(CH3)2*", "times": "2", "rev-vdW-DF2": [-1.21, 0.0, 5.0, 4.9, 4.9], "r²SCAN+rVV10": [-1.4, 0.0, 5.0, 4.9, 4.9], "optB88-vdW": [-1.24, 0.0, 5.0, 4.9, 4.9], "RPBE": [-0.09, 0.0, -0.3, -0.1, 0.0]}, {"step": "SiH3N(CH3)2* → N(CH3)2* + SiH3*", "times": "2", "rev-vdW-DF2": [-0.63, 0.0, 13.0, 13.1, 13.1], "r²SCAN+rVV10": [-0.68, 0.0, 13.0, 13.1, 13.1], "optB88-vdW": [-0.67, 0.0, 13.0, 13.1, 13.1], "RPBE": [-0.93, 0.0, 13.0, 13.1, 13.1], "bonds_at_the_saddle": "N–Si 2.69 Å", "log10_prefactor": 13.1}, {"step": "CH2CCC* → CH2C* + C2*", "times": "1/2", "rev-vdW-DF2": [0.51, 2.04, -6.9, -3.2, -0.6], "r²SCAN+rVV10": [0.47, 2.25, -9.1, -5.0, -2.1], "optB88-vdW": [0.49, 1.97, -6.1, -2.6, 0.0], "RPBE": [0.43, 1.79, -4.2, -1.0, 1.3], "bonds_at_the_saddle": "C–C 2.08 Å", "log10_prefactor": 14.8}, {"step": "N(CH3)2* → CH3NCH2* + H*", "times": "2", "rev-vdW-DF2": [-0.59, 0.92, 3.7, 5.2, 6.2], "r²SCAN+rVV10": [-0.76, 0.93, 3.5, 5.0, 6.1], "optB88-vdW": [-0.54, 0.95, 3.4, 4.9, 6.0], "RPBE": [-0.34, 1.03, 2.4, 4.1, 5.4], "bonds_at_the_saddle": "C–H 1.77 Å", "log10_prefactor": 13.2}, {"step": "CH3NCH2* → CH3NCH2(g)", "times": "2", "rev-vdW-DF2": [2.44, 2.44, -6.7, -2.4, 0.6], "r²SCAN+rVV10": [2.75, 2.75, -10.1, -5.2, -1.7], "optB88-vdW": [2.41, 2.41, -6.5, -2.2, 0.8], "RPBE": [1.48, 1.48, 3.5, 6.0, 7.8], "log10_prefactor": 19.0}, {"step": "CH2C* → CHC* + H*", "times": "1/2", "values": "as above"}, {"step": "CHC* → C2* + H*", "times": "1/2", "rev-vdW-DF2": [-0.03, 0.98, 4.4, 6.0, 7.2], "r²SCAN+rVV10": [-0.16, 0.91, 5.1, 6.6, 7.7], "optB88-vdW": [-0.06, 1.01, 4.1, 5.7, 6.9], "RPBE": [0.04, 1.13, 2.8, 4.7, 6.0], "bonds_at_the_saddle": "C–H 1.85 Å", "log10_prefactor": 14.6}, {"step": "SiH3* → SiH2* + H*", "times": "2", "rev-vdW-DF2": [-0.44, 0.41, 8.4, 9.1, 9.5], "r²SCAN+rVV10": [-0.56, 0.31, 9.4, 9.9, 10.3], "optB88-vdW": [-0.39, 0.54, 7.0, 7.9, 8.6], "RPBE": [-0.4, 0.5, 7.4, 8.2, 8.8], "bonds_at_the_saddle": "Si–H 2.18 Å", "log10_prefactor": 12.6}, {"step": "SiH2* → SiH* + H*", "times": "2", "rev-vdW-DF2": [-0.92, 0.3, 9.6, 10.0, 10.4], "r²SCAN+rVV10": [-1.16, 0.25, 10.1, 10.5, 10.8], "optB88-vdW": [-0.81, 0.41, 8.3, 9.0, 9.5], "RPBE": [-0.87, 0.34, 9.1, 9.6, 10.0], "bonds_at_the_saddle": "Si–H 1.81 Å", "log10_prefactor": 12.7}, {"step": "SiH* → Si* + H*", "times": "2", "rev-vdW-DF2": [-0.28, 0.56, 7.5, 8.5, 9.2], "r²SCAN+rVV10": [-0.32, 0.56, 7.5, 8.5, 9.2], "optB88-vdW": [-0.27, 0.62, 6.9, 8.0, 8.8], "RPBE": [-0.26, 0.6, 7.1, 8.2, 8.9], "bonds_at_the_saddle": "Si–H 2.02 Å", "log10_prefactor": 13.5}, {"step": "2 H* → H2*", "times": "9/2", "values": "as above"}, {"step": "H2* → H2(g)", "times": "9/2", "values": "as above"}]}]}, "competing_reactions": {"fastest_steps_of_each_reactant_and_ligand": {"Ni(acac)2*": [{"step": "Ni(acac)2* → Ni(acac)* + acac*", "values": "as above"}, {"step": "Ni(acac)2* → Ni(CH3C(O)CHC(CH2)O)(acac)* + H*", "note": "Its top is the highest of several saddles.", "rev-vdW-DF2": [-1.86, 0.47, 9.0, 9.6, 10.0], "r²SCAN+rVV10": [-2.04, 0.49, 8.8, 9.4, 9.8], "optB88-vdW": [-1.75, 0.64, 7.1, 8.0, 8.6], "RPBE": [-1.66, 0.74, 6.0, 7.1, 7.9], "bonds_at_the_saddle": "C–H 1.60 Å", "log10_prefactor": 13.6}, {"step": "Ni(acac)2* + H* → Ni(acac)* + Hacac*", "note": "Its top isn't a converged saddle, but is held where a learned potential's was.", "rev-vdW-DF2": [-1.57, 0.71, 4.4, 5.8, 6.7], "r²SCAN+rVV10": [-1.61, 1.01, 1.2, 3.1, 4.4], "optB88-vdW": [-1.23, 0.87, 2.7, 4.3, 5.5], "RPBE": [-1.19, 0.7, 4.5, 5.8, 6.8], "log10_prefactor": 12.0}, {"step": "Ni(acac)2* → Ni(acac)2(g)", "rev-vdW-DF2": [2.47, 2.47, -6.0, -1.5, 1.7], "r²SCAN+rVV10": [2.86, 2.86, -10.2, -4.9, -1.3], "optB88-vdW": [2.65, 2.65, -8.0, -3.1, 0.3], "RPBE": [0.01, 0.01, 13.0, 13.1, 13.1], "log10_prefactor": 20.2}], "SiH3N(CH3)2*": [{"step": "SiH3N(CH3)2* → N(CH3)2* + SiH3*", "values": "as above"}, {"step": "SiH3N(CH3)2* → SiH2N(CH3)2* + H*", "rev-vdW-DF2": [-1.13, 0.08, 11.5, 11.6, 11.7], "r²SCAN+rVV10": [-1.3, 0.06, 11.7, 11.7, 11.8], "optB88-vdW": [-1.07, 0.13, 11.0, 11.2, 11.3], "RPBE": [-1.14, 0.12, 11.1, 11.3, 11.4], "bonds_at_the_saddle": "Si–H 1.51 Å", "log10_prefactor": 12.3}, {"step": "SiH3N(CH3)2* → SiH3N(CH3)2(g)", "rev-vdW-DF2": [1.21, 1.21, 6.2, 8.2, 9.6], "r²SCAN+rVV10": [1.4, 1.4, 4.3, 6.6, 8.3], "optB88-vdW": [1.24, 1.24, 6.0, 8.0, 9.5], "RPBE": [0.09, 0.09, 13.0, 13.1, 13.1], "log10_prefactor": 18.9}], "acac*": [{"step": "acac* → CH3C(CH)O* + CH3CO*", "values": "as above"}, {"step": "acac* → CH3C(O)CHC(CH2)O* + H*", "values": "as above"}]}, "the_precursor_alone": {"about": "One dose and purge of the precursor on the clean face at 400 °C, in rev-vdW-DF2's simulation.", "gases_given_off_less_taken_up_per_nm2": {"H2(g)": 3.7, "Ni(acac)2(g)": -1.1, "CH3CCH(g)": 0.14, "CO(g)": 0.064, "C2H2(g)": 0.034, "CH2CCHCCH(g)": 0.0064}, "left_on_each_nm2": {"O*": 4.2, "Si*": 2.6, "Ni*": 1.3, "CHCCH*": 1.1, "CH2CCHCCH*": 0.74, "CH2CCC*": 0.7}, "one_of_its_routes": "Ni(acac)2(g) → Ni* + 2 CH2CCHCCH* + 3 H2(g) + 4 O*", "steps": [{"step": "Ni(acac)2(g) → Ni(acac)2*", "values": "as above"}, {"step": "Ni(acac)2* → Ni(acac)* + acac*", "values": "as above"}, {"step": "Ni(acac)* → Ni* + acac*", "values": "as above"}, {"step": "acac* → CH3C(O)CHC(CH2)O* + H*", "times": "2", "values": "as above"}, {"step": "CH3C(O)CHC(CH2)O* → CH3CCHC(CH2)O* + O*", "times": "2", "values": "as above"}, {"step": "CH3CCHC(CH2)O* → CH3CCHCCH2* + O*", "times": "2", "values": "as above"}, {"step": "CH3CCHCCH2* → CH2CCHCCH2* + H*", "times": "2", "rev-vdW-DF2": [-0.06, 1.06, 2.8, 4.5, 5.7], "r²SCAN+rVV10": [-0.21, 1.08, 2.5, 4.3, 5.6], "optB88-vdW": [-0.03, 1.07, 2.7, 4.4, 5.7], "RPBE": [0.04, 1.22, 1.2, 3.2, 4.6], "bonds_at_the_saddle": "C–H 1.62 Å", "log10_prefactor": 13.9}, {"step": "CH2CCHCCH2* → CH2CCHCCH* + H*", "times": "2", "rev-vdW-DF2": [-0.17, 1.27, 0.5, 2.7, 4.2], "r²SCAN+rVV10": [-0.23, 1.29, 0.3, 2.5, 4.0], "optB88-vdW": [-0.24, 1.28, 0.3, 2.5, 4.1], "RPBE": [-0.19, 1.38, -0.7, 1.7, 3.4], "bonds_at_the_saddle": "C–H 1.66 Å", "log10_prefactor": 13.8}, {"step": "2 H* → H2*", "times": "3", "values": "as above"}, {"step": "H2* → H2(g)", "times": "3", "values": "as above"}]}, "by_thermodynamics": {"about": "Each reactant's most favourable overall reaction by itself or with the film, whatever its rate, among the calculated solids and this network's gases, by rev-vdW-DF2's free energy at 300 °C.", "Ni(acac)2": {"reaction": "25 NiSi(s) + Ni(acac)2(g) → 13 Ni2Si(s) + 2 SiO2(s) + 10 SiC(s) + 7 H2(g)", "electronic energy, and free energy at 200, 300 and 400 °C with each gas at 1 bar, in eV": {"rev-vdW-DF2": [-10.33, -14.33, -14.87, -15.39], "r²SCAN+rVV10": [-12.26, -16.26, -16.8, -17.32], "optB88-vdW": [-11.49, -15.49, -16.03, -16.55], "RPBE": [-6.59, -10.59, -11.13, -11.65]}, "agreement": "The functionals agree on the sign at 300 °C, where they differ by up to 5.67 eV, or 39% of its mean size."}, "SiH3N(CH3)2": {"reaction": "7/2 NiSi(s) + SiH3N(CH3)2(g) → 7/4 Ni2Si(s) + 1/4 Si3N4(s) + 2 SiC(s) + 9/2 H2(g)", "electronic energy, and free energy at 200, 300 and 400 °C with each gas at 1 bar, in eV": {"rev-vdW-DF2": [-1.51, -3.78, -4.11, -4.44], "r²SCAN+rVV10": [-1.75, -4.02, -4.35, -4.69], "optB88-vdW": [-1.69, -3.96, -4.29, -4.62], "RPBE": [-0.45, -2.72, -3.05, -3.38]}, "agreement": "The functionals agree on the sign at 300 °C, where they differ by up to 1.30 eV, or 33% of its mean size."}}, "decomposition_in_the_gas": {"method": "Single points in Gaussian bases in our DFT code, on PBE0-D3(BJ) structures, for the single steps that a search with the learned potential OrbMol-v2 found likeliest. Saddles have transition-state theory's rates, and bonds that break without one a ceiling, from rejoining at every collision. The rates are for 10 Pa of the vapour in 100 Pa of N2, and are forward ones alone, so less is lost where the products rejoin. Surfaces, chains and routes of several steps aren't counted, and can be far faster. Against 5 measured rates of silanes' and aluminium alkyls' eliminations at high pressure, the rates were off by a mean factor of 18.1 in ωB97M-V, 19.8 in PBE0-D3(BJ) and 86.0 in r²SCAN-D4. As free-energy barriers, in ωB97M-V, 8 differences between them of over 0.2 eV (0.68 on average) were 29% off, and 100% had the right sign. So ωB97M-V missed our pass mark (tenfold, with differences under 50% off and 85% right in sign). No transition metal's rate was checked, nor the slowing at low pressure. These rates aren't in the simulation.", "Ni(acac)2": {"fastest_at_400_°C": "Ni(acac)2 → Ni(acac)(CH3) + CH3C(O)CHCO", "doubts": ["Some of these results are doubtful; see the notes after them."], "log10 of a ceiling on the calculated channels' forward rate per second at 200, 300 and 400 °C": {"ωB97M-V": [-10.2, -6.0, -3.0], "PBE0-D3(BJ)": [-9.4, -5.3, -2.4], "r²SCAN-D4": [-10.0, -4.3, -0.3], "ωB97M(2)": [-12.4, -6.2, -1.9], "CCSD(T)": [-10.5, -4.7, -0.6]}, "notes_on_the_results": {"doubts": ["The fastest channel, Ni(acac)2 → Ni(acac)(CH3) + CH3C(O)CHCO, needs a change of spin, so its real rate may be lower by many powers of ten.", "ωB97M-V's barrier of Ni(acac)2 → Ni(acac)(CH3) + CH3C(O)CHCO is 31 kJ/mol above CCSD(T)'s 192 (both electronic), so the main value is unsure."]}}, "SiH3N(CH3)2": {"fastest_at_400_°C": "SiH3N(CH3)2 → SiHN(CH3)2 + H2", "log10 of the calculated channels' forward rate per second at 200, 300 and 400 °C": {"ωB97M-V": [-14.8, -9.8, -6.3], "PBE0-D3(BJ)": [-13.4, -8.7, -5.3], "r²SCAN-D4": [-12.9, -8.3, -4.9], "ωB97M(2)": [-15.8, -10.6, -7.0], "CCSD(T)": [-15.0, -10.0, -6.5]}}}}, "simulated_growth": {"about": "Simulated every 25 °C. Growth is the metal's atoms a nm² in the last cycle, and counts from 0.15. It's unlimited, as in chemical vapour deposition, if it's over 30 or if a dose of the precursor by itself still deposits over a quarter as much after 200 to 1,900 s of it, on the shared steps, which lack any traps or routes that this cycle's add. That deposit may then still be changing, by tenfold or more. What one reactant deposits otherwise is named at about that share, and etching is a net loss of the metal. Such rates assume an endless supply of gas. Self-limited growth needn't be saturated, since the cycle may clear the residues that stop a reactant by itself. A window is where growth is self-limited, the metal's share of the deposit is within 9 at.% of the film's, the precursor doesn't go on depositing with its residues, and no foreign solid is named. One is named only if it's favoured at the end of every dose (in unlimited growth, of the precursor's), among the elements and the incomplete set of compounds, nearly all binary, that were calculated. The face also has to hold over one atom a nm² of each of its foreign elements, even if only in whole ligands, so a solid may be favoured within a window too. Of several, the one that gains most for each of its atoms is named, though another may be more stable. Where the cycles swing, and no solid passes that test in all of them, one that passes it in over half of them is named. All four functionals put every checked deposition from a halide, a carbonyl or RuO4 too far uphill, by about half of its enthalpy's mean size, so a lack of growth, or etching, may be false even where they agree.", "doubt": "Any metal from the precursor by itself grows at this compound face's rates, though it would soon cover the face, so such growth may be false. The precursor's carbon has no sink in the model's main runs, so any that stays shuts the face, and limits the growth by assumption. A lack of deposition by the precursor alone, or a window's upper end, is therefore no sign that it's stable. In the other limit, if its carbon can also become graphite with no barrier, which may be too easy, the precursor alone still stops up to 650 °C in rev-vdW-DF2. Other residues, or fragments that don't reach bare C, can still shut the face, so that is no sign of stability either. Near or below the simulated amounts of O*, DFT's layers rebuild the face or react, so their saturation is unsure, and a real face may go on reacting.", "rev-vdW-DF2": {"outcomes": {"50 to 125 °C": "no growth of NiSi, with solid SiO2 favoured", "150 to 325 °C": "no growth of NiSi, with solid C favoured", "350 to 400 °C": "no growth of NiSi, with solid SiO2 favoured", "425 to 550 °C": "no growth of NiSi, with solid C favoured", "575 °C": "self-limited growth, off the film's composition, with solid C favoured", "600 to 625 °C": "no growth of NiSi, with solid C favoured", "650 °C": "unlimited growth, off the film's composition, with solid C favoured"}, "°C": [100, 150, 200, 250, 300, 350, 400], "Ni in a cycle": [0, 0, 0, 0, 0, 0, 0], "Si in a cycle": [0.021, 0, 0, 0, 0.0057, 0.0089, 0], "Ni from the precursor alone, with no sink for its carbon": [0, 0, 0, 0, 0, 0, 0], "Ni from the precursor alone, if its residues can form solids, and its carbon graphite, with no barrier": [0, 0, 0, 0, 0, 0, 0.0056], "still_changing_in_the_last_cycle": "375 to 450 °C", "where_the_layer_swings_from_cycle_to_cycle_so_that_the_last_ones'_mean_is_given": "600 to 650 °C", "C left in broken ligands by its first dose": [24, 17, 12, 12, 10, 10, 10], "at_400_°C_where_the_cycles_give_no_growth": {"left_on_each_nm2": {"Si*": 13, "O*": 6.6, "CH2CCC*": 1.8, "CHCCH*": 0.83}, "most_limiting_step": "None was confirmed. Making CHCCH* → CHC* + CH* ten times faster both ways raises the growth a few cycles later from 0.00087 to 0.0065, the most of 34 tried that pile up no residue, but that gain fades. Over the last 20 of 200 more cycles the mean growth is 0.00049 with that haste, and 0.00069 without. No other step was followed so long."}}, "r²SCAN+rVV10": {"outcomes": {"50 to 175 °C": "no growth of NiSi, with solid SiO2 favoured", "200 to 225 °C": "no growth of NiSi, with solid C favoured", "250 °C": "no growth of NiSi, with solid SiC favoured", "275 to 375 °C": "no growth of NiSi, with solid C favoured", "400 to 475 °C": "no growth of NiSi, with solid SiC favoured", "500 °C": "no growth of NiSi, with solid SiO2 favoured", "525 to 625 °C": "no growth of NiSi, with solid C favoured", "650 °C": "self-limited growth, off the film's composition, with solid C favoured"}, "°C": [100, 150, 200, 250, 300, 350, 400], "Ni in a cycle": [0, 0, 0, 0, 0, 0, 0], "Si in a cycle": [0.013, 0.0084, 0, 0, 0, 0, 0], "Ni from the precursor alone, with no sink for its carbon": [0, 0, 0, 0, 0, 0, 0], "Ni from the precursor alone, if its residues can form solids, and its carbon graphite, with no barrier": [0, 0, 0, 0, 0, 0, 0], "still_changing_in_the_last_cycle": "125, 525 to 550 and 650 °C", "C left in broken ligands by its first dose": [25, 25, 15, 16, 17, 14, 12], "at_400_°C_where_the_cycles_give_no_growth": {"left_on_each_nm2": {"Si*": 13, "O*": 6.5, "CH2CCC*": 1.4, "CHCCH*": 1.3}, "most_limiting_step": "The face is still slowly filling with C, of which the doses remove less than they bring."}}, "optB88-vdW": {"outcomes": {"50 to 125 °C": "no growth of NiSi, with solid SiO2 favoured", "150 to 300 °C": "no growth of NiSi, with solid C favoured", "325 to 400 °C": "no growth of NiSi, with solid SiO2 favoured", "425 to 500 °C": "no growth of NiSi, with solid C favoured", "525 to 575 °C": "self-limited growth, off the film's composition, with solid C favoured", "600 to 625 °C": "no growth of NiSi, with solid C favoured", "650 °C": "unlimited growth, off the film's composition, with solid C favoured; the precursor by itself deposits more if its residues can form Ni3C (which is unstable to its elements at 300 °C, and so stands for an impure film)"}, "°C": [100, 150, 200, 250, 300, 350, 400], "Ni in a cycle": [0, 0, 0, 0, 0, 0, 0], "Si in a cycle": [0.0071, 0, 0, 0, 0, 0, 0], "Ni from the precursor alone, with no sink for its carbon": [0, 0, 0.0075, 0, 0.0056, 0, 0], "Ni from the precursor alone, if its residues can form solids, and its carbon graphite, with no barrier": [0, 0, 0.01, 0, 0.0055, 0, 0], "still_changing_in_the_last_cycle": "75, 325 and 450 °C", "where_the_layer_swings_from_cycle_to_cycle_so_that_the_last_ones'_mean_is_given": "575 to 625 °C", "C left in broken ligands by its first dose": [25, 15, 17, 16, 12, 11, 11], "at_400_°C_where_the_cycles_give_no_growth": {"left_on_each_nm2": {"Si*": 13, "O*": 7.5, "CH2CCC*": 1.8, "CHCCH*": 0.42}, "most_limiting_step": "C2* → 2 C*, in the dose and purge of SiH3N(CH3)2. Its barrier on the bare face is 1.92 eV. Made ten times faster both ways, it raises the growth a few cycles later from 0.002 to 0.0072, the most of 35 tried that pile up no residue. Over the last 20 of 200 more cycles the mean growth is 0.007 with that haste, and 0.0017 without."}}, "RPBE": {"outcomes": {"50 to 75 °C": "no growth of NiSi, with solid Si3N4 favoured", "100 to 125 °C": "no growth of NiSi, with solid SiC favoured", "150 to 200 °C": "no growth of NiSi, with solid C favoured", "225 to 250 °C": "no growth of NiSi, with solid SiC favoured", "275 to 650 °C": "no growth of NiSi"}, "°C": [100, 150, 200, 250, 300, 350, 400], "Ni in a cycle": [0, 0, 0, 0, 0, 0, 0], "Si in a cycle": [0, 0, 0, 0, 0, 0, 0], "Ni from the precursor alone, with no sink for its carbon": [0, 0, 0, 0, 0, 0, 0], "Ni from the precursor alone, if its residues can form solids, and its carbon graphite, with no barrier": [0, 0, 0, 0, 0, 0, 0], "still_changing_in_the_last_cycle": "50 and 100 °C", "C left in broken ligands by its first dose": [0, 0, 0, 0, 0, 0, 0], "at_400_°C_where_the_cycles_give_no_growth": {"left_on_each_nm2": {"Si*": 13}, "most_limiting_step": "Ni(acac)2* → Ni(acac)* + acac*, in the dose and purge of Ni(acac)2. Its barrier on the bare face is 0.22 eV. Made ten times faster both ways, it raises the growth a few cycles later from 5.6e-05 to 0.00052, the most of 23 tried that pile up no residue. Over the last 20 of 200 more cycles the mean growth is 0.00039 with that haste, and 5.3e-05 without."}}, "rev-vdW-DF2, if every adsorbate crowds every other": {"50 to 250 °C": "no growth of NiSi, with solid SiO2 favoured", "275 °C": "no growth of NiSi", "300 to 475 °C": "no growth of NiSi, with solid SiC favoured", "500 °C": "no growth of NiSi, with solid C favoured", "525 °C": "no growth of NiSi", "550 to 650 °C": "no growth of NiSi; the precursor by itself deposits more if its residues can form Ni3C (which is unstable to its elements at 300 °C, and so stands for an impure film)"}}, "one_simulated_cycle": {"about": "Cycle 100 of rev-vdW-DF2's simulation at 575 °C, on each nm². Only the largest amounts are given.", "doses": [{"dose": "Ni(acac)2", "gases_given_off_less_taken_up": {"CO(g)": 0.91, "H2(g)": 0.69, "Ni(acac)2(g)": -0.23, "C2H2(g)": 0.22, "CH3CCH(g)": 0.15, "CH2CCHCCH(g)": 0.0099}, "left_after_its_purge": {"Si*": 13, "C2*": 2.2, "CH2CCC*": 2.2, "C*": 0.18}, "change_in_solids": {"NiSi2(s)": 0.2, "NiSi(s)": 0.026}}, {"dose": "SiH3N(CH3)2", "gases_given_off_less_taken_up": {"H2(g)": 1.4, "SiH3N(CH3)2(g)": -0.46, "C2H2(g)": 0.32, "CH3NCH2(g)": 0.24, "HCN(g)": 0.21}, "left_after_its_purge": {"Si*": 13, "C2*": 2.7, "CH2CCC*": 1.8, "C*": 0.19}, "change_in_solids": {"NiSi2(s)": 0.028, "NiSi(s)": -0.026}}]}, "simulated_window_up_to_400_°C": {"rev-vdW-DF2": "none", "r²SCAN+rVV10": "none", "optB88-vdW": "none", "RPBE": "none", "agreement": "No functional has one.", "rev-vdW-DF2, if every adsorbate crowds every other": "none"}}